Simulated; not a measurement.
{"formula": "FeHfCl6", "space_group": "C2/c", "property": "refractive index and optical absorption", "method": {"name": "r²SCAN+U+rVV10 by independent particles, moved to HSE06's gap, without excitons, local fields, phonons or spin–orbit coupling", "program": "dft", "known_error": "We have no test on magnets, and in our tests on 54 other crystals with direct gaps over 1.2 eV, it missed the refractive index measured below the gap by 3% on average."}, "notes": ["Those differ slightly, which adds to the error of any difference between the runs, and can by itself fail a check.", "In a magnet one shift for all transitions is crude, and those within an ion's own shell, which colour many such crystals, are missing. Local fields would lower the index and the absorption most for light polarised perpendicular to its layers. In our tests on four layered semiconductors, that index less the one within the layers was 0.2 to 0.6 too high, so a large birefringence may be half the real one, and a small one many times too small or of the wrong sign.", "The onsets share the error of HSE06's gap. In our tests on 44 magnetic insulators of 3d metals, HSE06 missed the measured gap, mostly an edge of absorption, by 0.7 eV on average, and was usually too wide.", "Coordinates of k are in the reciprocal axes of the conventional cell.", "The remaining notes are on the crystal's structure and ground state.", "The crystal's structure is within 0.1 Å of space group P-31c.", "In our tests on five chlorides and bromides, the gap in r²SCAN with a U was up to 1.5 eV too narrow.", "r²SCAN+U+rVV10 can choose the wrong magnetic order, or give one to a crystal that really has none.", "With a U, an order of the d orbitals can distort a crystal far more than it really does."], "caution": "Some of these results are doubtful; see the notes after them.", "structure": {"cell": {"a": 6.262, "b": 10.839, "c": 11.688, "beta": 90.21}, "sites": [["Fe", "4e", 0, 0.0005, 0.25], ["Hf", "4e", 0, 0.3363, 0.25], ["Cl", "8f", 0.1467, 0.1691, 0.3695], ["Cl", "8f", 0.1721, 0.4893, 0.3724], ["Cl", "8f", 0.1773, 0.1581, 0.8695]], "relaxed_in": "r²SCAN+U+rVV10 (U = 2.5 eV on Fe)", "starting_structure": "a measured one from the Crystallography Open Database"}, "values": {"refractive_index_at_long_wavelengths": 1.9, "electronic_permittivity": 3.62, "refractive_index_at_589_nm": 1.95, "refractive_index_at_589_nm_by_polarisation": {"at 13° from c": 1.92, "at 14° from a": 1.96, "along b": 1.96}, "birefringence_at_long_wavelengths": 0.036, "birefringence_at_589_nm": 0.043, "abbe_number": 26, "onset_of_direct_absorption_at_1_per_μm_eV": 4.11, "onset_above_band_gap_eV": 0.5, "onset_of_direct_absorption_at_10_per_μm_eV": 4.76, "direct_absorption_at_589_nm_per_μm": 0, "efficiency_of_an_ideal_solar_cell_0.5_μm_thick_by_direct_absorption_percent": 0.3}, "ground_state": {"method": "r²SCAN+U+rVV10", "program": "dft", "energy_above_hull_meV_per_atom": 0, "magnetic_order": "antiferromagnetic", "kind_of_order_is_decided_in_this_method": false}, "notes_on_the_results": {"notes": ["Every transition is moved up by 0.57 eV, which makes the least direct gap 3.62 eV, as in HSE06. That is also its band gap, to within 0.02 eV.", "The transition across r²SCAN+U+rVV10's least direct gap, at a point near k = (0.54, 0, −0.08), is weak: its Kane energy 2|p|²/m is 0.01 eV, as a mean over polarisations. The first transition at that point whose mean Kane energy is 1 eV or more lies 2.08 eV higher.", "Direct absorption that is under 1 per μm, but can still matter in a thick piece, begins at the least direct gap of 3.62 eV.", "Some polarisation reaches 1 per μm at 3.72 eV, but from 3.84 to 4.10 eV none does, and only at 4.14 eV do they all. The first polarisation lies along b and the last at 39° from c, 90° apart. In between, the strongest absorption falls back to 0.45 per μm, at 4.08 eV.", "Up to 11 eV, the mean ε₂, smoothed, has 5 peaks, of which the lowest in energy and the most prominent are 0.29 at 4.2 eV, 5.2 at 5.6 eV, 4.4 at 9.1 eV and 4.3 at 10.4 eV.", "A weaker band lies below the main absorption, and the onset at 1 per μm may be either's.", "The remaining notes are on the crystal's structure and ground state.", "The crystal's relaxation began in space group P-31c with 16 atoms in the primitive cell, and didn't keep that symmetry.", "The magnetic order is undecided, since the lowest states are too close to rank with confidence."]}, "run_times": {"this_property": ["HSE06 single point with band energies (16 atoms, 18 k-points, bands at 7 k-points, spin-polarised): 2.0 min on 16 vCPUs (AMD EPYC).", "PBEsol+U single point, 2 runs (16 atoms, 12 k-points, spin-polarised): 15 to 32 s each on 4 vCPUs.", "PBEsol+U search for the lowest filling of the orbitals (16 atoms, 12 k-points, spin-polarised, light settings): 7.8 min on 4 vCPUs (Intel Xeon).", "HSE06 single point with band energies (16 atoms, 18 k-points, bands at 7 k-points, spin-polarised): 9.3 min on 16 vCPUs (AMD EPYC).", "r²SCAN+U+rVV10 single point with independent-particle optics, 2 runs (16 atoms, 108 k-points, spin-polarised): 95 s (1 k-point for the optics, 53 empty bands) and 23 min (93 empty bands) on 16 vCPUs (AMD EPYC).", "Together these used 10 vCPU-hours."]}}